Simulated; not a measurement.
{"fragment": "CH3NCH2", "formula": "C2H5N", "face": "hexagonal MoSi₂(10-11)", "about": "Part of a network of reactions for the thermal atomic layer deposition of MoSi2 on itself. The slab was cut from the crystal at rev-vdW-DF2's lattice (a = 4.612, c = 6.600 Å), and is 6.8 Å thick, with its lowest 45% of atoms held and Si outermost. In rev-vdW-DF2 it had the lowest surface energy, by only 0.7%, of 24 endings of 6 low-index faces that aren't polar, each in its smallest cell, at chemical potentials midway between those of the film's equilibria with its two neighbouring solids. In rev-vdW-DF2's tests of this slab with Cl, CO and an adatom, a finer k-mesh than the energies' moved an energy of adsorption by up to 0.02 eV (1.5%), a wider cell (where the site was the same) by 0.02 eV (1.3%), and more held layers by 0.03 eV (2.0%), where the percentages are of those energies' mean size. The solid MoSi2 of a cycle's reactions is the usual form, against which this one's static energy is +0.028 eV an atom in rev-vdW-DF2. The film is taken to be this form of the crystal, though it may grow in another, or be amorphous.", "method": "Plane-wave PAW DFT. rev-vdW-DF2 made the structures and vibrations, from starts that learned potentials proposed, and r²SCAN+rVV10, optB88-vdW and RPBE are single points on those structures. optB88-vdW is close kin to rev-vdW-DF2, so their agreement shows little, and RPBE has no dispersion, so it binds large fragments too weakly. A star marks what is adsorbed. Each fragment is alone in its cell on a clean face, where a film that grows is crowded and rough. Energies are electronic, with no zero-point energy unless they say so. The slab is Mo18Si42, with its lowest 27 atoms held, in a cell of 1.07 nm² by 22.5 Å, with a dipole correction. Its k-mesh is 2×2 shifted for structures and 3×3 for energies, which are extrapolated from a Gaussian smearing of 0.2 eV. Each energy had a search for lower electronic states. rev-vdW-DF2's also tested for a magnet, and the other methods have spin only where it found one. Free molecules and solids were relaxed in rev-vdW-DF2 too, in cells and meshes of their own, and each method has one cutoff for them and the slab. Atoms count as bonded within 1.22 times the sum of their covalent radii plus 0.1 Å, and hollows of different stacking aren't told apart. Wavenumbers are with the slab held still, so by the reduced mass the stretch of a bond to one of its atoms is too low, by up to about half where that atom is much the lighter.", "search": "The learned potential PET-MAD relaxed 112 starts, which were made by docking it at random sites. It then tried 64 changes to the lowest. Another learned potential relaxed 144 more starts. DFT relaxed 5 of the proposed structures.", "known_errors": ["Against 9 binding energies of H, O and small molecules on Ru, Rh and Ir, derived from measurements, the mean absolute error was 0.33 eV (29% of the mean size) in rev-vdW-DF2, 0.49 (43%) in r²SCAN+rVV10, 0.33 (29%) in optB88-vdW and 0.29 (25%) in RPBE. In rev-vdW-DF2, all of them were too strong. RPBE's error is mostly that of NH₃ and two alkanes, which it binds too weakly or not at all. In rev-vdW-DF2, 7 differences between them of over 0.2 eV (0.61 on average) were 25% off, and 100% had the right sign. So rev-vdW-DF2 missed our pass mark (0.2 eV and 25%, with differences under 50% off and 85% right in sign). Trends between faces are barely tested. No measured case had a halogen, a precursor or a large ligand, or was on Mo or a compound.", "A random 75 early fragments were searched again, about three times as hard and from another seed. In rev-vdW-DF2 that found a state over 0.1 eV lower (3% of a mean formation energy) in 6 of them, by at most 0.8 eV. The larger ones among them had had about 50 to 65 starts on PET-MAD, where later ones have 112."], "first_starts_that_became_something_else_on_PET-MAD": {"CH3NCH* + H*": 1}, "adsorption_energy_eV": {"reaction": "CH3NCH2(g) → CH3NCH2*", "rev-vdW-DF2": -1.97, "r²SCAN+rVV10": -2.22, "optB88-vdW": -1.99, "RPBE": -0.94, "range": "1.28 eV, 72% of their mean size (0.25 eV without RPBE)", "signs": "agree"}, "formation_energy_eV": {"reaction": "2 CH4(g) + NH3(g) → CH3NCH2* + 3 H2(g)", "rev-vdW-DF2": 1.14, "r²SCAN+rVV10": 1.27, "optB88-vdW": 1.06, "RPBE": 2.38, "range": "1.32 eV, 90% of their mean size (0.21 eV without RPBE)", "signs": "agree"}, "desorption": {"about": "Whole, by detailed balance with an ideal gas, assuming that every collision sticks with no barrier, on 15 sites a nm². It may react sooner. The adsorbate's atoms vibrate harmonically on a rigid slab, with imaginary modes and those under 50 cm⁻¹ raised to that, which understates the entropy of what is loosely bound.", "°C": [200, 300, 400], "rev-vdW-DF2_zero_point_change_on_adsorbing_eV": 0.08, "free_energy_of_adsorption_at_10_Pa_eV": {"rev-vdW-DF2": [-0.54, -0.26, 0.02], "r²SCAN+rVV10": [-0.8, -0.51, -0.23], "optB88-vdW": [-0.56, -0.28, 0.01], "RPBE": [0.49, 0.77, 1.05]}, "log10_rate_constant_per_s": {"rev-vdW-DF2": [-1.7, 1.8, 4.2], "r²SCAN+rVV10": [-4.4, -0.5, 2.3], "optB88-vdW": [-1.9, 1.6, 4.1], "RPBE": [9.3, 10.8, 11.9], "range": [13.7, 11.3, 9.6], "range_without_RPBE": [2.7, 2.3, 1.9]}}, "in_rev-vdW-DF2": {"bonded": "C to 1 Si; N to 1 Mo and 1 Si", "bonds_to_the_slab_Å": {"C1–Si(s)": [1.97], "N4–Si(s)": [1.84], "N4–Mo(s)": [2.51]}, "own_bonds_Å": {"C1–H2": 1.11, "C1–H3": 1.1, "C1–N4": 1.51, "N4–C5": 1.49, "C5–H6": 1.1, "C5–H7": 1.1, "C5–H8": 1.1}, "bader_charge_e": -1.27, "bader_charges_e": {"C1": -0.33, "H2": 0.01, "H3": 0.02, "N4": -1.33, "C5": 0.3, "H6": 0.0, "H7": 0.02, "H8": 0.02}, "work_function_eV": {"clean": 5.07, "with_it": 4.49}, "d_band_centre_of_the_bonded_atoms_when_clean_eV": -0.1, "largest_move_of_a_slab_atom_Å": 0.57, "wavenumbers_cm-1": "143 177 217 261 314 352 461 610 734 849 1015 1092 1102 1155 1200 1385 1399 1424 1442 2867 2905 2960 2982 3026", "poses_and_their_eV_above_it_on_the_structures_mesh": [["C to 1 Si; N to 1 Mo and 1 Si", 0.0], ["C to 1 Si; N to 1 Si", 0.09], ["C to 1 Si; N to 2 Si", 0.2], ["C to 1 Si; N to 1 Si", 0.29]], "structure_Å": "C1 0.00 0.00 1.04; H2 -0.51 -0.40 1.94; H3 1.08 0.05 1.26; N4 -0.51 1.39 0.78; C5 -0.39 2.19 2.02; H6 -0.90 1.69 2.86; H7 0.68 2.31 2.28; H8 -0.83 3.19 1.87; Si(s) -0.40 -1.18 -0.48; Mo(s) 0.39 2.72 -1.16; Si(s) -2.21 1.24 0.08"}, "run_times": ["a search for a fragment's poses with the learned potential PET-MAD (68 atoms): 406 s on 16 vCPUs (AMD EPYC).", "relaxations with a learned potential, and not DFT (68 atoms): 34 s on one shared H100.", "rev-vdW-DF2 relaxation of a slab, 6 runs (60 to 68 atoms): 35 to 142 s each on 16 vCPUs (AMD EPYC, Intel Xeon).", "rev-vdW-DF2 single point on a slab, with a search for lower electronic states, 3 runs (60 to 68 atoms): 17 to 202 s each on 16 vCPUs (AMD EPYC).", "r²SCAN+rVV10 single point on a slab, with a search for lower electronic states, 2 runs (60 to 68 atoms): 61 to 281 s each on 16 vCPUs (AMD EPYC, Intel Xeon).", "optB88-vdW single point on a slab, with a search for lower electronic states, 2 runs (60 to 68 atoms): 30 to 101 s each on 16 vCPUs (AMD EPYC, Intel Xeon).", "RPBE single point on a slab, with a search for lower electronic states, 2 runs (60 to 68 atoms): 34 to 37 s each on 16 vCPUs (Intel Xeon).", "rev-vdW-DF2 force constants of an adsorbate by finite differences in the DFT code, 2 runs (68 atoms): 248 to 408 s each on 16 vCPUs (AMD EPYC, Intel Xeon)."]}